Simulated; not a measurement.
{"material": "amorphous SiO₂/largely crystalline HfO₂ with an oxide layer of 75% Lu and 25% P", "family": "dipole layers between amorphous silica and largely crystalline hafnia", "design": {"dopant": "Lu", "codopant": "P", "share": 25}, "added_cations_1e14_per_cm2": {"Lu": 5.44, "P": 1.81}, "method": "Learned potentials made this structure. NEP89 quenched the two films, and PET-MAD relaxed them, and then, with every mass set to 25 u, melted the middle of the stack at 5000 K, held it at 3200 K for 4.5 ps, cooled it to 1400 K in 9 ps and then to 100 K, and relaxed it. r²SCAN at 500 eV (PAW, Γ point, dipole correction) then relaxed it for up to 12 steps, towards 0.12 eV/Å. Atoms tagged 0 stayed where the potentials put them, and those tagged 2 moved as one body. The undoped stacks' and crystalline oxides' values were calculated beforehand in the DFT code, with the same PAW files. A threshold shift is the vacuum step of a blank, which is the same stack with a layer of HfO₂, less this stack's. In trials with P alone, no chain of bonds joined the silica to the hafnia in 3 of 16 cells. The shift of such a cell is that of two separate faces with the oxide between them, and not of a bonded gate stack.", "check_against_measurements": "This method missed its check: for six elements, differences between mean shifts were 0.32 V off, where 0.25 was allowed and predicting no change gives 0.44. That supports a large change's direction, and not its size. The other quantities are unchecked. No measured shift was compared for Lu. No measured shift was compared for P.", "limits": "There is no silicon channel, gate metal or fixed charge, and the layer was put at the interface by hand. The potentials have no explicit long-range electrostatics. PET-MAD's energies favour large dipoles more than r²SCAN's do, so it probably exaggerates differences between layers. The slab's free faces can set its gap. The melt's height is fixed by an assumed volume for each oxide, which the added thickness mostly repeats.", "note": "This is one small glass. Its step scatters from glass to glass by 0.6 to 1.2 V, depending on the layer, so only the mean of many is a prediction. A state's shares are as the DFT code divides it among the atoms, and another division would give other shares.", "zero_of_the_shifts": "The blank only adds HfO₂ to HfO₂, which should shift nothing, yet its vacuum step lies 0.26 ± 0.05 V from that of the stack with no layer, for an unknown cause. So the zero of these shifts is unsure by about that much, and those from the blank were mostly more negative than the measured ones.", "threshold_shift_of_all_cells_V": {"mean": -0.301, "standard_error": 0.088, "cells": 125, "mean_from_the_stack_with_no_layer": -0.046}, "r2SCAN": {"vacuum_step_hafnia_less_silica_eV": 0.868, "slab_gap_eV": 3.176, "highest_filled_state_shares": {"O": 0.95, "Si": 0.0, "Hf": 0.04, "Lu": 0.0, "P": 0.0}, "lowest_empty_state_shares": {"O": 0.63, "Si": 0.21, "Hf": 0.0, "Lu": 0.15, "P": 0.0}, "threshold_shift_V": -2.286, "largest_force_left_eV_per_angstrom": 0.106, "dopants": {"Lu": {"effective_coordination_number": 4.91, "oxygen_bond_angstrom": 2.191, "share_of_its_oxygens_on_Si": 0.5, "share_of_its_oxygens_on_Hf": 0.38}, "P": {"effective_coordination_number": 3.95, "oxygen_bond_angstrom": 1.536, "share_of_its_oxygens_on_Si": 0.25, "share_of_its_oxygens_on_Hf": 0.38}}, "Si_O_Si_bridges": 38, "oxygens_on_one_Si": 20, "O_O_bonds": 0}, "structure_from_the_learned_potentials": {"cell_angstrom": [10.5, 10.5, 30.0], "elements": "O O O O O O Si O O O O O Si Si O O Si O O Si O O Si Si O O O Si O Si Si O O O O O Si O O O Si O O Si Si Si O Si Si Si Si Si O O Si Si O O O O O Si O O Si O O O O O O O Hf O Hf Hf O Hf Hf Hf O Hf O O O O O O O Hf Hf O Hf Hf O O O O Hf O O O Hf O O O O Hf O O O O O Hf O O O Hf Hf Hf O Hf O O O Hf Hf O O O O O O O O O O Hf Hf O O O Hf O Lu P Lu O P O Lu O O O Lu O O O O O O O O O Lu Lu", "tags": "1101110100001111010000111111010101100110101000101111100111111001100000012111212122221221212121112122112121121112211121111222212211221222212111221111111111111111111111", "positions_angstrom": [[6.767, 3.846, 11.054], [1.413, 8.458, 14.337], [5.738, 10.232, 6.537], [6.68, 7.456, 13.836], [3.112, 4.439, 13.535], [3.83, 0.439, 11.017], [6.43, 6.566, 7.766], [4.536, 2.822, 12.209], [1.25, 0.537, 7.65], [0.655, 1.933, 5.53], [3.642, 8.702, 6.976], [6.142, 5.999, 9.287], [7.11, 4.435, 12.51], [4.872, 6.44, 10.266], [10.049, 1.366, 9.37], [5.612, 9.517, 12.732], [0.728, 7.141, 8.166], [2.222, 1.856, 9.743], [9.621, 7.134, 5.62], [8.644, 1.46, 8.505], [10.139, 5.967, 7.924], [3.02, 0.403, 5.857], [4.32, 4.384, 12.438], [8.066, 8.313, 13.538], [8.288, 5.513, 12.292], [6.572, 1.096, 11.233], [0.48, 9.497, 11.335], [2.441, 3.021, 14.089], [0.461, 9.756, 5.425], [5.395, 7.931, 13.025], [0.999, 1.764, 8.687], [4.085, 5.258, 11.034], [2.16, 6.698, 7.514], [1.054, 7.446, 9.687], [4.982, 2.466, 9.571], [4.944, 6.432, 7.051], [1.363, 0.512, 6.034], [7.612, 2.434, 9.221], [9.209, 7.259, 14.023], [7.773, 0.113, 8.279], [3.842, 1.333, 9.698], [8.379, 9.39, 6.108], [8.443, 1.4, 20.941], [7.14, 9.61, 7.165], [4.124, 10.233, 6.915], [3.674, 7.267, 7.686], [8.02, 9.629, 14.43], [10.28, 2.947, 6.515], [0.918, 7.964, 11.208], [9.621, 6.116, 12.969], [2.694, 8.561, 13.384], [6.441, 2.447, 10.347], [6.21, 1.119, 14.924], [0.056, 8.493, 7.571], [9.87, 8.713, 6.118], [1.092, 9.442, 15.648], [1.593, 1.077, 17.759], [2.397, 7.899, 11.929], [4.028, 7.715, 13.864], [0.07, 6.74, 11.865], [8.149, 8.666, 11.961], [9.252, 5.818, 6.568], [8.962, 2.128, 7.053], [5.465, 7.482, 11.399], [8.255, 0.724, 19.475], [9.746, 4.379, 5.924], [3.961, 7.389, 9.281], [6.796, 8.162, 7.829], [7.65, 5.815, 6.973], [4.055, 0.388, 8.408], [0.745, 3.134, 7.83], [3.013, 10.152, 13.316], [5.203, 6.693, 23.045], [8.75, 4.051, 20.314], [7.104, 10.115, 16.077], [4.958, 4.241, 17.688], [5.202, 2.809, 24.518], [10.375, 1.701, 16.92], [3.452, 4.105, 24.148], [1.087, 0.13, 19.47], [1.703, 2.81, 24.521], [6.954, 9.356, 24.146], [10.453, 0.326, 22.76], [6.952, 2.856, 22.564], [3.264, 0.266, 19.442], [5.205, 8.061, 24.516], [5.202, 0.002, 24.57], [1.529, 9.331, 20.928], [3.451, 2.854, 22.563], [3.522, 5.955, 20.013], [3.453, 9.356, 24.146], [0.128, 8.773, 18.882], [6.95, 4.105, 24.148], [0.152, 4.176, 19.796], [3.664, 5.741, 17.972], [0.129, 3.325, 18.096], [3.453, 0.328, 22.756], [3.384, 7.922, 19.23], [8.701, 6.692, 23.046], [10.456, 8.106, 22.56], [0.076, 6.044, 19.168], [7.834, 9.679, 19.445], [10.453, 9.353, 24.147], [1.58, 1.652, 20.781], [3.454, 5.578, 22.759], [9.733, 0.841, 18.732], [5.483, 9.571, 20.861], [1.702, 6.692, 23.044], [10.31, 8.806, 16.298], [5.713, 6.522, 16.47], [8.386, 1.144, 16.429], [8.703, 8.06, 24.517], [8.702, 0.002, 24.575], [7.026, 3.063, 20.437], [5.692, 5.066, 13.043], [2.474, 4.152, 20.044], [10.454, 2.853, 22.566], [6.841, 8.222, 20.451], [0.154, 7.685, 20.481], [3.437, 2.319, 20.117], [0.786, 0.537, 15.417], [5.204, 1.442, 23.046], [3.454, 8.105, 22.561], [1.702, 5.251, 24.571], [5.202, 5.252, 24.573], [7.451, 2.65, 15.333], [1.703, 1.442, 23.048], [8.704, 2.811, 24.521], [7.21, 1.81, 18.85], [5.202, 1.943, 20.939], [8.699, 5.251, 24.574], [6.951, 5.578, 22.758], [1.845, 6.628, 20.976], [6.956, 8.106, 22.561], [1.702, 8.06, 24.515], [6.955, 0.33, 22.758], [1.704, 0.001, 24.574], [3.596, 9.19, 20.727], [10.452, 4.106, 24.15], [5.207, 9.799, 16.757], [5.144, 6.794, 20.948], [8.674, 7.264, 20.88], [8.705, 1.443, 23.049], [10.45, 5.578, 22.76], [4.092, 7.934, 17.246], [6.877, 6.993, 17.337], [6.673, 9.533, 10.921], [5.562, 4.31, 19.541], [0.084, 4.434, 15.247], [6.138, 7.548, 18.595], [9.821, 7.175, 17.406], [6.242, 3.748, 16.29], [2.538, 9.286, 16.478], [0.127, 5.615, 16.145], [3.494, 0.815, 16.769], [3.481, 2.03, 14.876], [7.608, 3.281, 13.494], [7.673, 8.194, 16.742], [7.939, 5.975, 17.668], [9.52, 3.354, 15.61], [10.36, 4.873, 13.77], [3.968, 2.569, 18.055], [1.4, 3.601, 15.295], [1.605, 2.288, 12.948], [1.771, 0.578, 11.82], [4.821, 0.993, 13.179]]}, "structure_after_r2SCAN": {"cell_angstrom": [10.5, 10.5, 30.0], "elements": "O O O O O O Si O O O O O Si Si O O Si O O Si O O Si Si O O O Si O Si Si O O O O O Si O O O Si O O Si Si Si O Si Si Si Si Si O O Si Si O O O O O Si O O Si O O O O O O O Hf O Hf Hf O Hf Hf Hf O Hf O O O O O O O Hf Hf O Hf Hf O O O O Hf O O O Hf O O O O Hf O O O O O Hf O O O Hf Hf Hf O Hf O O O Hf Hf O O O O O O O O O O Hf Hf O O O Hf O Lu P Lu O P O Lu O O O Lu O O O O O O O O O Lu Lu", "tags": "1101110100001111010000111111010101100110101000101111100111111001100000012111212122221221212121112122112121121112211121111222212211221222212111221111111111111111111111", "positions_angstrom": [[6.876, 3.898, 11.061], [1.483, 8.545, 14.338], [5.738, 10.232, 6.537], [6.751, 7.522, 13.836], [3.203, 4.506, 13.565], [3.858, 0.498, 11.032], [6.43, 6.566, 7.766], [4.66, 2.89, 12.231], [1.25, 0.537, 7.65], [0.655, 1.933, 5.53], [3.642, 8.702, 6.976], [6.142, 5.999, 9.287], [7.192, 4.501, 12.528], [4.9, 6.483, 10.284], [10.048, 1.359, 9.355], [5.656, 9.573, 12.74], [0.728, 7.141, 8.166], [2.245, 1.883, 9.708], [9.621, 7.134, 5.62], [8.644, 1.46, 8.505], [10.139, 5.967, 7.924], [3.02, 0.403, 5.857], [4.396, 4.445, 12.462], [8.133, 8.405, 13.605], [8.375, 5.579, 12.322], [6.626, 1.168, 11.287], [0.544, 9.556, 11.303], [2.514, 3.103, 14.136], [0.461, 9.756, 5.425], [5.464, 7.981, 13.026], [0.999, 1.764, 8.687], [4.117, 5.305, 11.055], [2.16, 6.698, 7.514], [1.052, 7.47, 9.685], [5.017, 2.486, 9.584], [4.944, 6.432, 7.051], [1.363, 0.512, 6.034], [7.614, 2.433, 9.218], [9.276, 7.342, 14.059], [7.773, 0.113, 8.279], [3.869, 1.354, 9.698], [8.379, 9.39, 6.108], [8.487, 1.461, 21.017], [7.14, 9.61, 7.165], [4.124, 10.233, 6.915], [3.674, 7.267, 7.686], [8.051, 9.699, 14.519], [10.28, 2.947, 6.515], [0.977, 8.019, 11.21], [9.696, 6.192, 13.019], [2.767, 8.62, 13.393], [6.471, 2.502, 10.385], [6.284, 1.201, 14.984], [0.056, 8.493, 7.571], [9.87, 8.713, 6.118], [1.184, 9.519, 15.676], [1.643, 1.104, 17.815], [2.463, 7.986, 11.918], [4.092, 7.751, 13.843], [0.147, 6.81, 11.908], [8.235, 8.788, 12.028], [9.252, 5.818, 6.568], [8.962, 2.128, 7.053], [5.526, 7.535, 11.387], [8.291, 0.821, 19.54], [9.746, 4.379, 5.924], [3.961, 7.389, 9.281], [6.796, 8.162, 7.829], [7.65, 5.815, 6.973], [4.055, 0.388, 8.408], [0.745, 3.134, 7.83], [3.103, 10.211, 13.345], [5.262, 6.794, 23.131], [8.849, 4.11, 20.387], [7.17, 10.207, 16.19], [5.048, 4.329, 17.79], [5.262, 2.91, 24.604], [10.439, 1.769, 16.998], [3.512, 4.206, 24.234], [1.13, 0.236, 19.565], [1.762, 2.911, 24.607], [7.013, 9.457, 24.232], [10.512, 0.428, 22.846], [7.012, 2.957, 22.65], [3.31, 0.382, 19.542], [5.264, 8.162, 24.602], [5.262, 0.103, 24.656], [1.575, 9.431, 21.009], [3.51, 2.956, 22.649], [3.581, 6.065, 20.109], [3.512, 9.457, 24.232], [0.138, 8.877, 18.979], [7.01, 4.206, 24.234], [0.246, 4.249, 19.868], [3.765, 5.833, 18.067], [0.217, 3.392, 18.163], [3.512, 0.429, 22.842], [3.438, 8.033, 19.315], [8.76, 6.793, 23.132], [10.516, 8.207, 22.646], [0.157, 6.127, 19.254], [7.843, 9.783, 19.464], [10.512, 9.454, 24.233], [1.615, 1.778, 20.851], [3.513, 5.679, 22.845], [9.778, 0.934, 18.806], [5.534, 9.655, 20.948], [1.762, 6.793, 23.13], [10.435, 8.837, 16.343], [5.786, 6.634, 16.506], [8.452, 1.233, 16.501], [8.762, 8.162, 24.603], [8.762, 0.103, 24.661], [7.103, 3.159, 20.531], [5.77, 5.165, 13.01], [2.546, 4.254, 20.12], [10.513, 2.954, 22.652], [6.888, 8.315, 20.534], [0.204, 7.777, 20.568], [3.497, 2.419, 20.213], [0.849, 0.607, 15.446], [5.263, 1.543, 23.131], [3.513, 8.206, 22.647], [1.762, 5.352, 24.657], [5.262, 5.353, 24.659], [7.524, 2.735, 15.4], [1.762, 1.543, 23.134], [8.763, 2.912, 24.607], [7.268, 1.931, 18.922], [5.264, 2.047, 21.016], [8.758, 5.352, 24.66], [7.011, 5.679, 22.844], [1.911, 6.733, 21.062], [7.016, 8.207, 22.646], [1.762, 8.161, 24.601], [7.014, 0.431, 22.844], [1.763, 0.102, 24.659], [3.643, 9.306, 20.826], [10.511, 4.207, 24.236], [5.276, 9.902, 16.841], [5.212, 6.887, 21.023], [8.722, 7.37, 20.953], [8.764, 1.544, 23.135], [10.51, 5.679, 22.846], [4.16, 8.01, 17.343], [6.937, 7.085, 17.4], [6.756, 9.615, 10.968], [5.652, 4.408, 19.629], [0.162, 4.518, 15.309], [6.193, 7.634, 18.653], [9.87, 7.263, 17.514], [6.325, 3.812, 16.376], [2.636, 9.368, 16.485], [0.198, 5.692, 16.215], [3.569, 0.904, 16.867], [3.562, 2.113, 14.906], [7.646, 3.363, 13.546], [7.749, 8.281, 16.81], [7.985, 6.056, 17.735], [9.602, 3.434, 15.651], [10.445, 4.966, 13.829], [4.027, 2.672, 18.135], [1.491, 3.699, 15.336], [1.701, 2.383, 12.968], [1.83, 0.633, 11.891], [4.91, 1.07, 13.268]]}, "run_times": ["melt and quench of 2 cells with the learned potential PET-MAD, 64 runs (166 atoms): 4,031 to 7,036 s each on 4 vCPUs (AMD EPYC).", "r²SCAN relaxation, 126 runs (166 atoms): 109 to 1,159 s each on 16 vCPUs (AMD EPYC, Intel Xeon).", "HSE06 single point, 4 runs (166 atoms): 487 to 1,197 s each on 16 vCPUs (AMD EPYC, Intel Xeon)."]}